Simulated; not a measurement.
{"formula": "PdPt2In4", "space_group": "R-3m", "property": "plasma frequency and Fermi velocity", "method": {"name": "r²SCAN", "program": "The DFT code and BoltzTraP2 26.3.1", "known_error": "In our tests on 28 metals, its plasma frequencies missed the measured ones by 13% in the median and were mostly too high, most of all in the magnets Fe and FeSn, at 1.7 and 2.6 times the measured."}, "notes": ["BoltzTraP2 interpolated the bands from 438 irreducible k-points. The sums over the Fermi surface are at 300 K, without spin–orbit coupling. The plasma frequency is Drude's, unscreened. All electrons are taken to have one mean free path λ, which isn't calculated. Correlations that make electrons heavier are left out."], "structure": {"cell": {"a": 4.22, "c": 28.801}, "sites": [["Pd", "3a", 0, 0, 0], ["Pt", "6c", 0, 0, 0.0963], ["In", "6c", 0, 0, 0.1974], ["In", "6c", 0, 0, 0.3817]], "relaxed_in": "r²SCAN", "starting_structure": "a calculated one from the Alexandria database"}, "values": {"plasma_frequency_eV": 6.04, "rms_fermi_velocity_1e5_m_per_s": 8.22, "resistivity_times_mean_free_path_1e-16_ohm_m2": 11.7, "lowest_plasma_frequency_eV": 5.28, "highest_plasma_frequency_eV": 6.39, "resistivity_times_mean_free_path_along_best_axis_1e-16_ohm_m2": 11.0, "resistivity_times_mean_free_path_along_worst_axis_1e-16_ohm_m2": 13.2}, "ground_state": {"method": "r²SCAN", "program": "dft", "energy_above_hull_meV_per_atom": 78, "magnetic_order": "none"}, "notes_on_the_results": {"notes": ["The plasma frequency is 6.39 eV in the ab plane and 5.28 along c, with a root mean square of 6.04. On their own k-mesh, these sums have 0.44 states per eV and atom at the Fermi level.", "The resistivity times λ is 11.0 × 10⁻¹⁶ Ω m² in the ab plane and 13.2 along c, with a harmonic mean of 11.7."]}, "run_times": {"this_property": ["r²SCAN single point with band energies, 2 runs (7 atoms, 392 k-points): 16 s (bands at 66 k-points) and 24 s (bands at 169 k-points) on 4 vCPUs (AMD EPYC).", "r²SCAN single point with band energies, 3 runs (7 atoms, 392 k-points): from 13 s (bands at 438 k-points) to 18 s (bands at 320 k-points) on 16 vCPUs (AMD EPYC), summing to 44 s.", "BoltzTraP2, band interpolation and Boltzmann transport, 3 runs (7 atoms, 5 bands): from 9 s (66 irreducible k-points) to 12 s (438 irreducible k-points) on 4 vCPUs (AMD EPYC), summing to 31 s.", "Together these used 16 vCPU-minutes."]}}